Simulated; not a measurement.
{"formula": "LiLa2Pt4Ge3", "space_group": "P-4m2", "property": "optical response and colour of a metal", "method": {"name": "r²SCAN", "program": "dft", "known_error": "In our tests on 21 metals, its reflectance near 633 nm missed the measured one by 4 percentage points in the median, but by 19 to 28 in copper, TiN and AuAl₂, and in an earlier test by 38 in VN."}, "notes": ["The spectrum is that of independent particles, without local fields or spin–orbit coupling. The free electrons' damping isn't calculated, but taken as 0.1 eV. The transitions between bands are smeared by 0.1 eV, and their lifetimes, which would smooth peaks and dips, are left out.", "A reflectance is a flat surface's at normal incidence, and the colour is that of its mirror reflection in daylight. They and ε are means over polarisations. The film is free-standing and has that mean ε, and the sunlight is AM1.5G. The sphere is far smaller than the wavelength, and a value for a range is a mean over photon energy. The dip is the lowest clear local minimum from 390 to 750 nm, and its place is only rough.", "r²SCAN misplaces the f levels of La, so the transitions from or to them are unreliable.", "The lowest plasmon is taken as the first energy at which ε₁ rises through zero with an ε₂ under 2, or under 5 if that zero is sharp. The strongest peak of energy loss can lie far higher. Over 8 eV ε₁ often grazes zero, so the plasmon can be many eV wide, and another zero could have counted. Its energy hasn't been tested against measurement."], "structure": {"cell": {"a": 4.33, "c": 10.213}, "sites": [["Li", "1a", 0, 0, 0], ["La", "2g", 0, 0.5, 0.2456], ["Pt", "1c", 0.5, 0.5, 0.5], ["Pt", "1d", 0, 0, 0.5], ["Pt", "2g", 0, 0.5, 0.872], ["Ge", "1b", 0.5, 0.5, 0], ["Ge", "2g", 0, 0.5, 0.631]], "relaxed_in": "r²SCAN", "starting_structure": "a calculated one from the Alexandria database"}, "values": {"unscreened_plasma_energy_of_free_electrons_eV": 3.75, "least_unscreened_plasma_energy_over_polarisations_eV": 2.51, "polarisation_of_plasmon_and_onset": "across c", "lowest_plasmon_eV": 13.16, "interband_onset_eV": null, "reflectance_percent": {"450 nm": 40, "550 nm": 40, "633 nm": 48, "650 nm": 47}, "permittivity_at_633_nm": {"ε1": -1.1, "ε2": 13}, "dip_in_reflectance": {"wavelength_nm": 410, "reflectance_percent": 35}, "interband_ε2": {"0.5 eV": 58, "0.75 eV": 52, "1 eV": 26, "1.25 eV": 21, "1.5 eV": 19, "2 eV": 12, "3 eV": 8.8, "5 eV": 8.2}, "plasmonic_quality_−ε1/ε2_at_633_nm": 0.08, "colour_CIELAB": {"L*": 72, "a*": 3, "b*": 4, "C*": 5}, "sunlight_absorbed_by_an_opaque_piece_percent": 46, "daylight_through_a_10_nm_film_percent": 40, "width_of_hyperbolic_range_eV": 0.0, "absorption_of_a_small_sphere_in_water_um2_per_um3": {"400 to 700 nm": 19, "700 to 1350 nm": 8.1}, "mean_interband_ε2_from_800_to_2500_nm": 33}, "ground_state": {"method": "r²SCAN", "program": "dft", "energy_above_hull_meV_per_atom": 0, "magnetic_order": "none"}, "notes_on_the_results": {"notes": ["The free electrons' plasma energy is 3.75 eV (4.2 across c and 2.5 along c). The plasmon is given for light polarised across c, where the crystal conducts best. That polarisation's ε₁ first rises through zero at 1.72 eV, but with an ε₂ of 9.9 that is too damped to count as a plasmon. The lowest zero that is sharp, or has little loss, is the plasmon at 13.16 eV.", "Up to 8 eV, the mean ε₂ of the transitions between bands has a local peak of 12 at 3.8 eV. For light polarised across c, the ε₂ of the transitions between bands is already over 1 at 0.3 eV, the lowest energy that is looked at, so no onset is given. A clear window, in which it stays under 1 just above the plasmon, is looked for only where the plasmon lies under 5 eV.", "At 633 nm, by axis, ε is 2.7 + 11i across c and −8.6 + 15i along c. Depending on the polarisation, it reflects 40% across c and 63% along c, a contrast of 22 points by the unrounded values.", "The absorption of a small sphere of it in water has no strong, clear peak between 0.5 and 5 eV, but rises to 56 μm² per μm³ by 5 eV. The sphere's plasmon needs ε₁ near −3.5 and a small ε₂.", "From 1.73 eV to 2.75 eV, ε₁ is negative for one polarisation and positive for another, and that is the widest of several such stretches. But to count as hyperbolic it has to be larger in size than ε₂ in both, and no such range is 0.05 eV wide. Within that stretch it comes nearest at 2.21 eV, where ε is 4.8 + 8.6i across c and −5.0 + 8.8i along c."]}, "run_times": {"this_property": ["r²SCAN single point with independent-particle optics (10 atoms, 294 k-points, 147-point k-mesh for the optics, 173 bands, k·p interpolation between the k-points): 2.9 min on 4 vCPUs (Intel Xeon)."]}}